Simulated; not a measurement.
{"formula": "SrPdP", "space_group": "Pmc2_1", "property": "refractive index and optical absorption", "method": {"name": "r²SCAN by independent particles, moved to HSE06's gap, without excitons, local fields, phonons or spin–orbit coupling", "program": "dft"}, "notes": ["Coordinates of k are in the reciprocal axes of the conventional cell."], "caution": "Some of these results are doubtful; see the notes after them.", "structure": {"cell": {"a": 4.563, "b": 8.48, "c": 6.821}, "sites": [["Sr", "2a", 0, 0.0979, 0], ["Sr", "2a", 0, 0.3749, 0.4517], ["Pd", "2b", 0.5, 0.153, 0.6872], ["Pd", "2b", 0.5, 0.3447, 0.0849], ["P", "2b", 0.5, 0.1223, 0.3245], ["P", "2b", 0.5, 0.4176, 0.7604]], "relaxed_in": "r²SCAN", "starting_structure": "a calculated one from the Alexandria database"}, "values": {"refractive_index_at_589_nm": null, "onset_of_direct_absorption_at_1_per_μm_eV": null}, "ground_state": {"method": "r²SCAN", "program": "dft", "energy_above_hull_meV_per_atom": 17, "magnetic_order": "none"}, "notes_on_the_results": {"notes": ["The unshifted direct gap is under 0.15 eV. The dipoles grow as one over that gap, and a shift doesn't shrink them, so the absorption near the edge can be far too high. So none of the figures in these notes is given as a value.", "Optical spectrum by independent particles, in the DFT code with r²SCAN, without excitons, local fields, phonons or spin–orbit coupling. Every transition is moved up by 0.47 eV, which makes the least direct gap 0.59 eV, as in HSE06. The band gap in HSE06 is 0.57 eV, and without phonons nothing is absorbed between the two.", "The transition across r²SCAN's least direct gap, at a point near k = (0, 0.36, 0), is forbidden or nearly so: its Kane energy 2|p|²/m is under 0.01 eV. The first one at that point whose mean Kane energy is 1 eV or more lies 0.63 eV higher.", "Averaged over polarisations, absorption reaches 1 per μm (10⁴ cm⁻¹) at 1.07 eV, which is 0.50 eV above the band gap of 0.57 eV, and 10 per μm at 1.21 eV. At 589 nm (2.10 eV) it is 49 per μm. Direct absorption that is under 1 per μm, but can still matter in a thick piece, begins at the least direct gap of 0.59 eV.", "Some polarisation reaches 1 per μm at 1.05 eV, and at 1.30 eV all of them do, a spread of 0.25 eV. By axis, it is first reached at 1.30 eV along a, 1.09 eV along b and 1.05 eV along c.", "Up to 8 eV, the mean ε₂, smoothed by 0.1 eV, has peaks of 34 at 1.5 eV and 7.8 at 4.3 eV.", "With the ions held, the mean permittivity is 18.53 in the static limit, for a long-wave index of 4.30 and a birefringence of 2.236. At 589 nm the mean refractive index is 2.82 (3.11 along a, 3.15 along b and 2.96 along c), with a birefringence of 0.184. That photon's energy lies above the direct gap, so the index there is the real part of a complex one, and can change fast with the wavelength. The mean index doesn't rise from 656 nm to 486, where it is 3.03 and 2.94, so it has no Abbe number.", "Sunlight (AM1.5G) offers 63.9 mA/cm² above the band gap of 0.57 eV, of which a film 500 nm thick on a mirror, with no reflection at its front, absorbs 48.7. With only the radiative loss of a perfect absorber with that gap, the film's efficiency would be 13.3%.", "The shift exceeds the gap that it corrects, so the strength of the absorption near the edge is uncertain.", "The remaining notes are on the crystal's structure and ground state.", "The crystal lies 17 meV per atom above another structure of this formula, one built by analogy with a form of SrPdAs, in space group P6_3/mmc.", "In r²SCAN, a gap as narrow as this crystal's is often half the real one, or less."], "on_the_method": {"known_error": "Our tests don't cover a spectrum that fails its checks."}}, "run_times": {"this_property": ["HSE06 single point with band energies, 3 runs (12 atoms, 72 k-points): from 19 s (bands at 5 k-points) to 91 s (bands at 7 k-points) on 16 vCPUs, summing to 2.2 min.", "r²SCAN single point with independent-particle optics (12 atoms, 120 k-points, 60-point k-mesh for the optics, 156 bands, k·p interpolation between the k-points): 3.1 min on 4 vCPUs (Intel Xeon).", "r²SCAN single point with independent-particle optics (12 atoms, 120 k-points, 1 k-point for the optics, 56 empty bands): 82 s on 4 vCPUs (Intel Xeon).", "Together these used 52 vCPU-minutes."]}}